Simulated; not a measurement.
{"formula": "SrIr3P2", "space_group": "C2/m", "property": "relaxed structure and formation energy", "method": {"name": "r²SCAN", "program": "our DFT code", "known_error": "On compounds other than oxides and halides in our tests, it missed measured formation enthalpies by 0.06 eV per atom and volumes by 1.6% on average. Its competing phases and elements may have used any of our builds. Put on one zero, their energies agreed within 0.13 meV per atom in nine of ten, but about one magnetic run in fifty ended in another state."}, "notes": ["A learned potential took the relaxation's first steps, and DFT finished it. No distortion of lower symmetry was looked for, except any that an order of spins or orbitals brings, so the crystal may be unstable against one.", "The values with spin–orbit coupling rest on a further run, with no atom moved. All the others leave it out. In our tests on six compounds, our DFT code and VASP differed by 0.01 eV per atom on average in the coupling's effect on the formation energy.", "The hull is built from a list of measured and predicted phases of these elements, in the same method. Most of those were relaxed by a learned potential and then loosely by DFT, which in a few left the potential's cell as it was.", "In our tests the cohesive energies of 22 transition metals missed by 0.4 eV per atom on average, and a compound carries its elements' errors in proportion.", "The states at the Fermi level are averaged over about 0.1 eV.", "A label such as Sr1 counts that element's sites, in the structure's order.", "The formation energy is relative to fcc Sr (ferromagnetic in r²SCAN, unlike the real metal; the moments lower that metal by about 8 meV per Sr atom), fcc Ir and black P (measured enthalpies usually start from red P or else from white P, which lies higher).", "Our list of phases has no other structure of this formula, so none was compared."], "structure": {"cell": {"a": 15.961, "b": 3.925, "c": 9.831, "beta": 107.82}, "sites": [["Sr", "2a", 0, 0, 0], ["Sr", "4i", 0.1538, 0, 0.6922], ["Ir", "2d", 0, 0.5, 0.5], ["Ir", "4i", 0.0429, 0, 0.3231], ["Ir", "4i", 0.2245, 0, 0.3999], ["Ir", "4i", 0.3222, 0, 0.0453], ["Ir", "4i", 0.3643, 0, 0.7872], ["P", "4i", 0.2012, 0, 0.1365], ["P", "4i", 0.364, 0, 0.5521], ["P", "4i", 0.4615, 0, 0.2243]], "relaxed_in": "r²SCAN", "before_relaxation": {"source": "a guess, made by putting other elements into a known structure and scaling its cell", "space_group": "C2/m", "cell": {"a": 16.188, "b": 3.959, "c": 9.855, "beta": 107.52}, "sites": [["Sr", "2a", 0, 0, 0], ["Sr", "4i", 0.1585, 0, 0.6997], ["Ir", "2d", 0, 0.5, 0.5], ["Ir", "4i", 0.0426, 0, 0.329], ["Ir", "4i", 0.2178, 0, 0.3968], ["Ir", "4i", 0.3195, 0, 0.0355], ["Ir", "4i", 0.3723, 0, 0.7889], ["P", "4i", 0.1952, 0, 0.1291], ["P", "4i", 0.3617, 0, 0.5461], ["P", "4i", 0.4632, 0, 0.2225]]}}, "values": {"formation_energy_eV_per_atom": -0.726, "energy_above_hull_meV_per_atom": 138, "cohesive_energy_eV_per_atom": 5.72, "band_gap_eV": 0.0, "states_at_fermi_level_per_eV_per_atom": 0.35, "unenhanced_sommerfeld_coefficient_mJ_per_K2_per_mol_of_atoms": 0.83, "density_g_per_cm3": 12.34, "volume_Å3_per_atom": 16.29, "magnetic_order": "none", "formation_energy_with_spin_orbit_eV_per_atom": -0.702, "band_gap_with_spin_orbit_eV": 0.0, "states_at_fermi_level_with_spin_orbit_per_eV_per_atom": 0.37, "dimensions_of_bonding": 3, "is_polar": false, "nearest_neighbours_Å": {"Ir–P": 2.27, "Sr–P": 2.97, "Sr–Ir": 3.04}, "neighbours": {"Sr1": "10 Ir (2 at 3.04, 4 at 3.19 and 4 at 3.59 Å) and 6 P (2 at 3.08 and 4 at 3.15 Å) [SrP₆ octahedron, angles 77 to 103°]", "Sr2": "6 P (2 at 2.97, 2 at 3.05 and 2 at 3.11 Å) and 8 Ir at 3.09 to 3.26 Å [SrP₆ trigonal prism]", "Ir1": "4 P (2 at 2.38 and 2 at 2.59 Å) and 4 Ir at 2.84 Å", "Ir2": "4 P (2 at 2.39 and 2 at 2.54 Å), 5 Ir (1 at 2.76, 2 at 2.84 and 2 at 2.87 Å) and 2 Sr at 3.04 and 3.10 Å", "Ir3": "4 P (1 at 2.27, 1 at 2.50 and 2 at 2.55 Å) and 5 Ir (2 at 2.72, 1 at 2.76 and 2 at 2.77 Å) [IrP₄ tetrahedron, uneven bonds, angles 101 to 119°]", "Ir4": "4 P (1 at 2.37, 1 at 2.38 and 2 at 2.60 Å), 3 Ir (1 at 2.82 and 2 at 2.95 Å) and 5 Sr (2 at 3.17, 2 at 3.59 and 1 at 3.68 Å) [IrP₄ tetrahedron, uneven bonds, angles 98 to 114°]", "Ir5": "4 P (1 at 2.31, 2 at 2.45 and 1 at 2.82 Å), 5 Ir (2 at 2.77, 1 at 2.82 and 2 at 2.87 Å) and 3 Sr (2 at 3.19 and 1 at 3.20 Å)", "P1": "6 Ir at 2.37 to 2.60 Å and 3 Sr (1 at 3.08 and 2 at 3.11 Å)", "P2": "7 Ir at 2.27 to 2.55 Å and 2 Sr at 3.05 Å", "P3": "5 Ir at 2.38 to 2.82 Å and 4 Sr (2 at 2.97 and 2 at 3.15 Å)"}, "shortest_distances_of_other_pairs_Å": {"Sr–Sr": 3.93}, "lowest_mixture_of_other_formulas": [{"formula": "SrIr2P2", "space_group": "P3_221", "share_of_atoms": 0.833, "formation_energy_eV_per_atom": -1.037, "structure_is_from": "the Materials Project"}, {"formula": "Ir", "share_of_atoms": 0.167}], "energy_above_that_mixture_meV_per_atom": 138}, "notes_on_the_results": {"notes": ["Through its 6 P, Sr1 shares edges with 4 Sr and 10 Ir, and corners with 8 Sr (Sr–P–Sr 138 to 151°) and 12 Ir. Through its 6 P, Sr2 shares faces with 2 Sr, edges with 1 Sr and 11 Ir, and corners with 4 Sr (Sr–P–Sr 138 to 151°) and 14 Ir. Through its 4 P, each Ir shares edges with 3 to 5 Sr and 3 to 7 Ir, and corners with 3 to 6 Sr and 6 to 13 Ir (Ir–P–Ir 98 to 146°).", "No lower state came from starting with parallel or opposed spins."]}, "run_times": {"relaxation_and_ground_state": ["The learned potential PET-MAD, first guess at the structure, which DFT may not use (18 atoms): 14 s on 4 vCPUs (Intel Xeon).", "Our DFT code, r²SCAN single point (18 atoms, 36 k-points, spin-polarised): 41 s on 4 vCPUs (Intel Xeon).", "Our DFT code, r²SCAN single point, 12 runs: from 6 s (18 atoms, 144 k-points, light settings) to 44 s (36 atoms, 72 k-points, spin-polarised, light settings) on 16 vCPUs, summing to 3.1 min.", "Our DFT code, r²SCAN relaxation (18 atoms, 144 k-points, 8 steps): 35 s on 16 vCPUs (Intel Xeon).", "Our DFT code, r²SCAN single point with band energies (18 atoms, 180 k-points, bands at 277 k-points): 21 s on 16 vCPUs (AMD EPYC).", "Our DFT code, r²SCAN single point with density of states (18 atoms, 60 k-points, 480-point k-mesh for the density of states): 12 s on 16 vCPUs (AMD EPYC).", "Our DFT code, r²SCAN+SOC single point with density of states (18 atoms, 60 k-points, 480-point k-mesh for the density of states): 45 s on 16 vCPUs (AMD EPYC).", "Together these used 83 vCPU-minutes."]}}